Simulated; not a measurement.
{"formula": "TaV5C4", "space_group": "C2/m", "property": "orbital make-up of the electronic states", "method": {"name": "r²SCAN, with Löwdin's projections of the states", "program": "our DFT code", "known_error": "In our tests on 61 crystals, our DFT code and VASP agreed within 0.05 eV on a centre and 1 point on a share nine times in ten, but another choice of orbitals often changes a share by 10 to 60% of itself, and typically moves a centre by 0.1 eV, or by 0.3 for an early metal's d and 0.7 for a metal's p."}, "notes": ["Our DFT code projects the states on free atoms' orbitals, made orthogonal by Löwdin's method, and our own script averages over energy, so counts and shares are approximate.", "A shell's centre is the mean energy of the middle 80% of its filled states, over all its element's atoms, and its marks are the means around their 10% and 90% points. Its count includes its share of the bonds, so a formally empty shell has one too.", "Energies are from the Fermi level, and states are counted down to −17 eV. A shell may have gaps between its marks, so its centre is a mean and needn't be a level. Weight in a distant band can pull a mark far out, and the centre too.", "Densities of states are of both spins, and are converged to about 5%, except beside narrow peaks and in dips. Those at the Fermi level are averaged over about 0.1 eV, so beside a steep edge they take in its tail.", "The rest of the states lies in shells that aren't named, such as most elements' outer s, or in no orbital, as between the atoms. Most metals' empty p shells aren't projected on, so their neighbours' counts and shares take in part of that weight.", "These states are calculated without spin–orbit coupling, which would split Ta 5d."], "structure": {"cell": {"a": 12.825, "b": 2.959, "c": 5.93, "beta": 106.04}, "sites": [["Ta", "2a", 0, 0, 0], ["V", "2c", 0, 0, 0.5], ["V", "4i", 0.3271, 0, 0.6704], ["V", "4i", 0.3351, 0, 0.1465], ["C", "4i", 0.1743, 0, 0.0959], ["C", "4i", 0.4926, 0, 0.7297]], "relaxed_in": "r²SCAN", "starting_structure": "a calculated one from the Alexandria database"}, "values": {"filled_shells": {"Ta 5d": {"electrons_per_atom": 3.8, "centre_eV": null, "lower_mark_eV": null, "upper_mark_eV": -1.5}, "V 3d": {"electrons_per_atom": 3.8, "centre_eV": -2.51, "lower_mark_eV": -6.5, "upper_mark_eV": -0.4}, "C 2p": {"electrons_per_atom": 3.3, "centre_eV": -4.64, "lower_mark_eV": -6.5, "upper_mark_eV": -2.8}}, "states_at_the_fermi_level_per_eV_per_atom": 0.51, "mean_states_per_eV_per_atom_in_ranges_from_the_fermi_level": {"−1.5 to 0 eV": 0.54, "−0.3 to 0 eV": 0.55, "0 to 0.3 eV": 0.61, "0 to 1.5 eV": 0.78}, "shares_at_the_fermi_level_percent": {"V 3d": 87, "Ta 5d": 5, "C 2p": 5, "the rest": 3}, "states_at_the_fermi_level_per_eV_per_atom_of_its_element": {"Ta 5d": 0.25, "V 3d": 0.9, "C 2p": 0.062}}, "ground_state": {"method": "r²SCAN", "program": "our DFT code", "energy_above_hull_meV_per_atom": 111, "magnetic_order": "none"}, "notes_on_the_results": {"notes": ["Part of Ta 5d lies far down, among the s bands, which pull its lower mark down to −11.7 eV, and can pull its centre too, which comes out at −5.19 eV, so neither is given as a value.", "Within 1.5 eV of the Fermi level the density of states, per eV and atom and averaged over about 0.1 eV, is highest (1.10) at the upper end of that range. Within 1.5 eV of the Fermi level it is lowest (0.40) at −1.45 eV."]}, "run_times": {"this_property": ["Our DFT code, r²SCAN single point with density of states (10 atoms, 864 k-points, 6,348-point k-mesh for the density of states): 71 s on 16 vCPUs (AMD EPYC)."]}}